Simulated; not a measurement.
{"formula": "MgZn3Se4", "space_group": "I-42m", "property": "phonon spectrum", "method": {"name": "harmonic phonons by finite displacements in r²SCAN", "program": "The DFT code for the forces and phonopy 4.13 for the interpolation, with our own scripts for the force constants and sums", "known_error": "In our tests of r²SCAN on insulators without moments, the highest optical frequency at Γ, without any longitudinal shift, was typically 1.3% from the measured one (91 crystals) and the entropy at 298 K 1.2% (62), with nine in ten within about 6 and 4%, but one soft polar mode was 30% too low."}, "notes": ["The force constants are from frozen waves at 4 distinct wavevectors, on a superlattice that is at least 11 Å across.", "The LO–TO splitting is from Born charges and ε∞ found by perturbation theory with r²SCAN.", "The optical frequencies at Γ are without the shift of the longitudinal modes.", "The sums over the modes are given whether or not the crystal survives to each temperature, and leave out anharmonicity and thermal expansion.", "An instability between the calculated wavevectors could be missed, as could a weak one to a uniform strain.", "The Debye temperature is that of a Debye spectrum with the same mean frequency, and can lie far from the usual one, which rests on the sound waves.", "The dispersion's lines are in the reciprocal axes of the conventional cell, and run from Γ up to the wave that doubles the primitive cell. A point with * is interpolated, which is least sure for the lowest branches, and can make a real mode imaginary. At ζ = 0 the longitudinal modes have their shift for that direction.", "Wavevectors q are in the reciprocal axes of the conventional cell.", "The remaining notes are on the crystal's structure and ground state.", "The gap in r²SCAN is typically 20 to 30% too narrow, by our tests."], "structure": {"cell": {"a": 5.739, "c": 11.464}, "sites": [["Mg", "2a", 0, 0, 0], ["Zn", "2b", 0, 0, 0.5], ["Zn", "4d", 0, 0.5, 0.25], ["Se", "8i", 0.2422, 0.2422, 0.3718]], "relaxed_in": "r²SCAN", "starting_structure": "a calculated one from the Alexandria database"}, "values": {"has_imaginary_modes": false, "highest_frequency_cm-1": 315, "optical_frequencies_at_gamma_cm-1": [74, 74, 82, 95, 98, 98, 173, 176, 185, 185, 190, 198, 199, 199, 206, 206, 211, 213, 288, 288, 295], "highest_longitudinal_frequency_at_gamma_cm-1": 315, "frequencies_at_zone_boundary_cm-1": {"q = (1/2, 1/2, 0)": [53, 54, 57, 58, 60, 66, 87, 96, 141, 147, 173, 173, 197, 198, 199, 200, 204, 207, 207, 217, 217, 292, 295, 297], "q = (1/2, 0, 1/2)": [56, 64, 68, 74, 77, 79, 98, 103, 118, 131, 160, 166, 190, 195, 199, 201, 206, 209, 211, 220, 224, 287, 295, 305], "q = (0, 0, 1)": [57, 57, 65, 65, 71, 76, 76, 78, 108, 123, 188, 189, 195, 195, 199, 201, 201, 204, 204, 222, 232, 293, 293, 313]}, "dispersion_cm-1": {"(ζ, 0, 0)": {"ζ = 0": [0, 0, 0, 74, 74, 82, 95, 98, 98, 173, 176, 185, 185, 190, 198, 199, 206, 206, 211, 213, 227, 288, 295, 310], "ζ = 1/4*": [34, 40, 56, 76, 78, 81, 85, 95, 103, 163, 163, 180, 193, 193, 195, 199, 207, 208, 211, 214, 226, 289, 293, 309], "ζ = 1/2*": [58, 63, 64, 68, 80, 87, 93, 102, 114, 144, 145, 176, 187, 196, 199, 201, 208, 210, 213, 218, 224, 287, 295, 305], "ζ = 3/4*": [60, 63, 68, 71, 73, 79, 82, 87, 119, 127, 161, 181, 192, 200, 200, 201, 206, 208, 214, 219, 224, 292, 298, 303], "ζ = 1": [57, 57, 65, 65, 71, 76, 76, 78, 108, 123, 188, 189, 195, 195, 199, 201, 201, 204, 204, 222, 232, 293, 293, 313]}, "(ζ, ζ, 0)": {"ζ = 0": [0, 0, 0, 74, 74, 82, 95, 98, 98, 173, 176, 185, 185, 190, 198, 199, 206, 206, 211, 213, 227, 288, 295, 310], "ζ = 1/8*": [22, 29, 44, 74, 79, 81, 86, 96, 102, 168, 168, 183, 191, 193, 196, 199, 205, 209, 211, 212, 228, 289, 293, 309], "ζ = 1/4*": [39, 55, 70, 74, 74, 79, 85, 87, 103, 163, 164, 176, 192, 196, 199, 199, 203, 209, 211, 212, 226, 290, 291, 305], "ζ = 3/8*": [51, 60, 60, 66, 69, 71, 79, 96, 120, 162, 168, 171, 195, 198, 198, 202, 203, 208, 208, 215, 221, 292, 294, 299], "ζ = 1/2": [53, 54, 57, 58, 60, 66, 87, 96, 141, 147, 173, 173, 197, 198, 199, 200, 204, 207, 207, 217, 217, 292, 295, 297]}, "(0, 0, ζ)": {"ζ = 0": [0, 0, 0, 74, 74, 82, 95, 98, 98, 173, 176, 185, 185, 190, 199, 199, 205, 206, 206, 211, 236, 288, 288, 315], "ζ = 1/4*": [17, 17, 31, 74, 74, 80, 93, 95, 95, 173, 177, 182, 187, 187, 199, 199, 206, 206, 210, 211, 235, 289, 289, 315], "ζ = 1/2*": [34, 34, 60, 73, 73, 77, 87, 87, 88, 160, 180, 182, 191, 191, 200, 200, 205, 205, 207, 218, 234, 291, 291, 314], "ζ = 3/4*": [48, 48, 70, 70, 73, 79, 79, 79, 90, 140, 185, 187, 194, 194, 201, 201, 202, 204, 204, 222, 233, 293, 293, 313], "ζ = 1": [57, 57, 65, 65, 71, 76, 76, 78, 108, 123, 188, 189, 195, 195, 199, 201, 201, 204, 204, 222, 232, 293, 293, 313]}}, "density_of_states": {"bin_width_cm-1": 20, "percent_of_modes": [0, 1, 6, 17, 9, 2, 2, 5, 7, 13, 22, 4, 0, 0, 9, 3]}, "mean_frequency_cm-1": 163, "mean_frequency_by_element_cm-1": {"Mg": 256, "Zn": 144, "Se": 154}, "debye_temperature_of_the_mean_frequency_K": 313, "widest_gap_cm-1": 51, "branch_groups": [{"branches": 21, "range_cm-1": [0, 236], "kinetic_energy_percent": {"Se": 54, "Zn": 43}}, {"branches": 3, "range_cm-1": [287, 315], "kinetic_energy_percent": {"Mg": 80, "Se": 19}}], "zero_point_energy_meV_per_atom": 30.3, "vibrational_free_energy_meV_per_atom": {"50 K": 30, "100 K": 25, "200 K": 5, "298 K": -27, "600 K": -166, "1000 K": -410}, "vibrational_entropy_J_per_K_mol_atoms": {"50 K": 4.5, "100 K": 12.7, "200 K": 26.1, "298 K": 35.2, "600 K": 52.0, "1000 K": 64.7}, "isochoric_heat_capacity_J_per_K_mol_atoms": {"50 K": 8.0, "100 K": 16.0, "200 K": 21.9, "298 K": 23.5, "600 K": 24.6, "1000 K": 24.8}, "isochoric_specific_heat_at_298_K_J_per_g_K": 0.35, "mean_on_site_force_constant_N_per_m": {"Mg": 103, "Zn": 96, "Se": 132}, "rms_displacement_along_one_axis_at_298_K_Å": {"Mg": 0.114, "Zn": 0.114, "Se": 0.099}, "rms_displacement_along_one_axis_at_0_K_Å": {"Mg": 0.059, "Zn": 0.049, "Se": 0.043}, "rms_displacement_by_axis_at_298_K_Å": {"Mg": {"c": 0.115, "perpendicular to c": 0.114}, "Zn": {"c": 0.114, "perpendicular to c": 0.115}, "Se": {"c": 0.099, "perpendicular to c": 0.1}}}, "ground_state": {"method": "r²SCAN", "program": "dft", "energy_above_hull_meV_per_atom": 11, "magnetic_order": "none"}, "notes_on_the_results": {"notes": ["The zone's boundary is listed only where a wave doubles the cell. The softest mode there has 51% of its kinetic energy on Zn and 49% on Se, and moves the atoms mostly perpendicular to c. Zn moves furthest."]}, "run_times": {"this_property": ["r²SCAN single point, 11 runs (8 atoms, 128 k-points): 14 to 25 s each on 4 vCPUs (AMD EPYC), summing to 4.0 min.", "r²SCAN single point, 24 runs (16 atoms, 64 k-points): 10 to 55 s each on 16 vCPUs, summing to 6.9 min.", "r²SCAN DFPT permittivity and Born charges with their ground state (8 atoms, 75 k-points, further k-points of its own for the field's response): 36 s on 4 vCPUs (AMD EPYC 9R45).", "phonopy, phonon spectrum and thermal properties from given force constants (8 atoms): 2 s on 4 vCPUs (Intel Xeon).", "phonopy, phonon density of states from given force constants (8 atoms): 2 s on 4 vCPUs (AMD EPYC).", "phonopy, phonon dispersion from given force constants (8 atoms): 1 s on 4 vCPUs (AMD EPYC).", "Together these used 2.2 vCPU-hours."]}}